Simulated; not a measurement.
{"formula": "ScNiAs2", "space_group": "P4/nmm", "property": "orbital make-up of the electronic states", "method": {"name": "r²SCAN, with Löwdin's projections of the states", "program": "our DFT code", "known_error": "In our tests on 61 crystals, our DFT code and VASP agreed within 0.05 eV on a centre and 1 point on a share nine times in ten, but another choice of orbitals often changes a share by 10 to 60% of itself, and typically moves a centre by 0.1 eV, or by 0.3 for an early metal's d and 0.7 for a metal's p."}, "notes": ["Our DFT code projects the states on free atoms' orbitals, made orthogonal by Löwdin's method, and our own script averages over energy, so counts and shares are approximate.", "A shell's centre is the mean energy of the middle 80% of its filled states, over all its element's atoms, and its marks are the means around their 10% and 90% points. Its count includes its share of the bonds, so a formally empty shell has one too.", "Energies are from the Fermi level, and states are counted down to −12 eV, or −17 for Sc 3d, As 4s and As 4p. A shell may have gaps between its marks, so its centre is a mean and needn't be a level. Weight in a distant band can pull a mark far out, and the centre too.", "Densities of states are of both spins, and are converged to about 5%, except beside narrow peaks and in dips. Those at the Fermi level are averaged over about 0.1 eV, so beside a steep edge they take in its tail.", "The rest of the states lies in shells that aren't named, such as most elements' outer s, or in no orbital, as between the atoms. Most metals' empty p shells aren't projected on, so their neighbours' counts and shares take in part of that weight.", "The d shell of Sc is wide enough to take in part of the neighbours' states, so its weight in the filled states and at the Fermi level can be too high."], "structure": {"origin_choice": 2, "cell": {"a": 3.823, "c": 8.975}, "sites": [["Sc", "2c", 0.25, 0.25, 0.2631], ["Ni", "2a", 0.75, 0.25, 0], ["As", "2b", 0.75, 0.25, 0.5], ["As", "2c", 0.25, 0.25, 0.8479]], "relaxed_in": "r²SCAN", "starting_structure": "a calculated one from the Alexandria database"}, "values": {"filled_shells": {"Sc 3d": {"electrons_per_atom": 1.9, "centre_eV": -2.55, "lower_mark_eV": -8.2, "upper_mark_eV": -0.3}, "Ni 3d": {"electrons_per_atom": 8.9, "centre_eV": -2.12, "lower_mark_eV": -4.1, "upper_mark_eV": -0.6}, "As 4s": {"electrons_per_atom": 1.7, "centre_eV": -11.55, "lower_mark_eV": -13.4, "upper_mark_eV": -6.1}, "As 4p": {"electrons_per_atom": 3.7, "centre_eV": -3.98, "lower_mark_eV": -6.9, "upper_mark_eV": -1.2}}, "states_at_the_fermi_level_per_eV_per_atom": 0.8, "mean_states_per_eV_per_atom_in_ranges_from_the_fermi_level": {"−1.5 to 0 eV": 0.66, "−0.3 to 0 eV": 0.8, "0 to 0.3 eV": 0.54, "0 to 1.5 eV": 0.34}, "shares_at_the_fermi_level_percent": {"Ni 3d": 42, "As 4p": 28, "Sc 3d": 25, "As 4s": 2, "the rest": 4}, "states_at_the_fermi_level_per_eV_per_atom_of_its_element": {"Sc 3d": 0.79, "Ni 3d": 1.33, "As 4s": 0.027, "As 4p": 0.45}}, "ground_state": {"method": "r²SCAN", "program": "our DFT code", "energy_above_hull_meV_per_atom": 110, "magnetic_order": "none"}, "notes_on_the_results": {"notes": ["Within 1.5 eV of the Fermi level the density of states, per eV and atom and averaged over about 0.1 eV, is highest (1.32) at the lower end of that range. Within 1.5 eV of the Fermi level it is lowest (0.19) at +1.05 eV."]}, "run_times": {"this_property": ["Our DFT code, r²SCAN single point with density of states (8 atoms, 324 k-points, 2,312-point k-mesh for the density of states): 12 s on 16 vCPUs (AMD EPYC)."]}}